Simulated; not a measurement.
{"series": "Ions by the loss of Cp from MCp(N2), in the gas", "what_changes": "the central atom, M", "about": "These values are gathered from the members' own records, and the series may have further members that aren't given here. A pair of members is compared in the methods that have both. The methods disagree on it if two put it in opposite orders, each by more than any stated margin, and it's otherwise too close to tell if one is within that margin. Signs are counted likewise. A percentage is null where the mean size is within the margin. Agreement between methods doesn't show that they're right.", "quantities": [{"quantity": "the threshold at 0 K of dissociative attachment, with the electron on what is lost, in eV", "methods_and_checks": ["A threshold is the least energy that an electron has to bring for the parts at rest, with no barrier or resonance calculated, and a negative one means that the step gives out energy. Single points in PySCF, in a triple-zeta basis with diffuse functions (quadruple zeta for CCSD(T)), on ωB97X-D3(BJ) structures, with a shared spin–orbit shift and, unless the value is vertical, zero-point energy. A member may never have been made. Each ion has the lowest form that any start reached. Other isomers weren't searched for, and may lie lower. Thresholds of attachment aren't checked against measurements."], "members": [{"member": "e⁻ + CoCp(N2) → Co(N2) + Cp⁻", "note": "ωB97M-V is 0.44 eV from CCSD(T) for this value, so the main value is unsure. The quartet of Co(N2) lies too close to its doublet to be sure of its spin. Its own record has more doubts.", "ωB97M-V": 1.9, "PBE0-D3(BJ)": 1.96, "r²SCAN-D4": 2.12, "B2GP-PLYP-D3(BJ)": 2.08, "CCSD(T)": 2.34}, {"member": "e⁻ + RhCp(N2) → Rh(N2) + Cp⁻", "note": "The singlet of RhCp(N2) lies too close to its triplet to be sure of its spin.", "ωB97M-V": 1.19, "PBE0-D3(BJ)": 1.39, "r²SCAN-D4": 1.61, "B2GP-PLYP-D3(BJ)": 1.33, "CCSD(T)": 1.53}, {"member": "e⁻ + IrCp(N2) → Ir(N2) + Cp⁻", "ωB97M-V": 1.68, "PBE0-D3(BJ)": 1.82, "r²SCAN-D4": 1.89, "B2GP-PLYP-D3(BJ)": 1.79, "CCSD(T)": 1.76}, {"member": "e⁻ + CuCp(N2) → Cu(N2) + Cp⁻", "note": "Cu(N2) has its N2 only loosely held, 3.3 Å from Cu at the nearest, with no true bond. ωB97M-V is 0.52 eV from CCSD(T) for this value, so the main value is unsure.", "ωB97M-V": 1.53, "PBE0-D3(BJ)": 1.57, "r²SCAN-D4": 2.12, "B2GP-PLYP-D3(BJ)": 1.73, "CCSD(T)": 2.05}], "agreement": {"margin": 0.05, "all methods": {"on_each_member's_sign": {"agree": 4, "disagree": 0}, "on_each_pair's_order": {"agree": 4, "disagree": 1, "too_close_to_tell": 1}}, "PBE0-D3(BJ) against ωB97M-V": {"on_each_member's_sign": {"agree": 4, "disagree": 0}, "on_each_pair's_order": {"agree": 6, "disagree": 0}, "mean_difference": 0.11, "mean_absolute_difference_as_percent_of_the_mean_size": 7.0, "mean_absolute_difference_in_changes_between_members_as_percent_of_their_mean_size": 24.6}, "r²SCAN-D4 against ωB97M-V": {"on_each_member's_sign": {"agree": 4, "disagree": 0}, "on_each_pair's_order": {"agree": 4, "disagree": 1, "too_close_to_tell": 1}, "mean_difference": 0.36, "mean_absolute_difference_as_percent_of_the_mean_size": 22.9, "mean_absolute_difference_in_changes_between_members_as_percent_of_their_mean_size": 58.8}, "B2GP-PLYP-D3(BJ) against ωB97M-V": {"on_each_member's_sign": {"agree": 4, "disagree": 0}, "on_each_pair's_order": {"agree": 6, "disagree": 0}, "mean_difference": 0.158, "mean_absolute_difference_as_percent_of_the_mean_size": 10.0, "mean_absolute_difference_in_changes_between_members_as_percent_of_their_mean_size": 13.6}, "CCSD(T) against ωB97M-V": {"on_each_member's_sign": {"agree": 4, "disagree": 0}, "on_each_pair's_order": {"agree": 5, "disagree": 1}, "mean_difference": 0.345, "mean_absolute_difference_as_percent_of_the_mean_size": 21.9, "mean_absolute_difference_in_changes_between_members_as_percent_of_their_mean_size": 62.3}}}, {"quantity": "the threshold at 0 K of dissociative ionisation, in eV", "methods_and_checks": ["A threshold is the least energy that an electron has to bring for the parts at rest, with no barrier or resonance calculated, and a negative one means that the step gives out energy. Single points in PySCF, in a triple-zeta basis with diffuse functions (quadruple zeta for CCSD(T)), on ωB97X-D3(BJ) structures, with a shared spin–orbit shift and, unless the value is vertical, zero-point energy. A member may never have been made. Each ion has the lowest form that any start reached. Other isomers weren't searched for, and may lie lower. The check that follows covers only the members that are marked as within it. On 16 measured thresholds of dissociative ionisation (of halomethanes, three hydrides and three carbonyls), ωB97M-V is off by a mean of 0.25 eV (2.1%), which passes the limit of 3% that was set beforehand, as do its trends."], "members": [{"member": "e⁻ + CoCp(N2) → Co(N2)⁺ + Cp + 2 e⁻", "note": "ωB97M-V is 0.64 eV from CCSD(T) for this value, so the main value is unsure. CCSD(T) is unsure, since its triples move it by 0.81 eV for this value.", "ωB97M-V": 10.17, "PBE0-D3(BJ)": 10.42, "r²SCAN-D4": 10.99, "B2GP-PLYP-D3(BJ)": 10.51, "CCSD(T)": 10.81}, {"member": "e⁻ + RhCp(N2) → Rh(N2)⁺ + Cp + 2 e⁻", "note": "ωB97M-V is 0.49 eV from CCSD(T) for this value, so the main value is unsure. CCSD(T) is unsure, since its triples move it by 0.76 eV for this value. Its own record has more doubts.", "ωB97M-V": 10.17, "PBE0-D3(BJ)": 10.48, "r²SCAN-D4": 10.87, "B2GP-PLYP-D3(BJ)": 10.57, "CCSD(T)": 10.66}, {"member": "e⁻ + IrCp(N2) → Ir(N2)⁺ + Cp + 2 e⁻", "note": "ωB97M-V is 0.38 eV from CCSD(T) for this value, so the main value is unsure. CCSD(T) is unsure, since its triples move it by 0.68 eV for this value.", "ωB97M-V": 11.49, "PBE0-D3(BJ)": 11.83, "r²SCAN-D4": 12.11, "B2GP-PLYP-D3(BJ)": 12.01, "CCSD(T)": 11.87}, {"member": "e⁻ + CuCp(N2) → Cu(N2)⁺ (rearranged) + Cp + 2 e⁻", "note": "Cu(N2)⁺ has 1 new Cu–N contact at a bonding distance (1.96 Å). So this value isn't comparable with an intact ion's. ωB97M-V is 0.49 eV from CCSD(T) for this value, so the main value is unsure. CCSD(T) is unsure, since its triples move it by 0.68 eV for this value.", "ωB97M-V": 10.0, "PBE0-D3(BJ)": 10.19, "r²SCAN-D4": 10.74, "B2GP-PLYP-D3(BJ)": 10.33, "CCSD(T)": 10.49}], "agreement": {"margin": 0.05, "all methods": {"on_each_member's_sign": {"agree": 4, "disagree": 0}, "on_each_pair's_order": {"agree": 5, "disagree": 1}}, "PBE0-D3(BJ) against ωB97M-V": {"on_each_member's_sign": {"agree": 4, "disagree": 0}, "on_each_pair's_order": {"agree": 5, "disagree": 0, "too_close_to_tell": 1}, "mean_difference": 0.272, "mean_absolute_difference_as_percent_of_the_mean_size": 2.6, "mean_absolute_difference_in_changes_between_members_as_percent_of_their_mean_size": 11.4}, "r²SCAN-D4 against ωB97M-V": {"on_each_member's_sign": {"agree": 4, "disagree": 0}, "on_each_pair's_order": {"agree": 5, "disagree": 0, "too_close_to_tell": 1}, "mean_difference": 0.72, "mean_absolute_difference_as_percent_of_the_mean_size": 6.9, "mean_absolute_difference_in_changes_between_members_as_percent_of_their_mean_size": 14.3}, "B2GP-PLYP-D3(BJ) against ωB97M-V": {"on_each_member's_sign": {"agree": 4, "disagree": 0}, "on_each_pair's_order": {"agree": 5, "disagree": 0, "too_close_to_tell": 1}, "mean_difference": 0.397, "mean_absolute_difference_as_percent_of_the_mean_size": 3.8, "mean_absolute_difference_in_changes_between_members_as_percent_of_their_mean_size": 14.1}, "CCSD(T) against ωB97M-V": {"on_each_member's_sign": {"agree": 4, "disagree": 0}, "on_each_pair's_order": {"agree": 5, "disagree": 0, "too_close_to_tell": 1}, "mean_difference": 0.5, "mean_absolute_difference_as_percent_of_the_mean_size": 4.8, "mean_absolute_difference_in_changes_between_members_as_percent_of_their_mean_size": 17.4}}}, {"quantity": "the threshold at 0 K of dissociative attachment, with the electron on what remains, in eV", "methods_and_checks": ["A threshold is the least energy that an electron has to bring for the parts at rest, with no barrier or resonance calculated, and a negative one means that the step gives out energy. Single points in PySCF, in a triple-zeta basis with diffuse functions (quadruple zeta for CCSD(T)), on ωB97X-D3(BJ) structures, with a shared spin–orbit shift and, unless the value is vertical, zero-point energy. A member may never have been made. Each ion has the lowest form that any start reached. Other isomers weren't searched for, and may lie lower. Thresholds of attachment aren't checked against measurements."], "members": [{"member": "e⁻ + CoCp(N2) → Co(N2)⁻ + Cp", "note": "In the reference determinant of CCSD(T), Co(N2)⁻ is a mixture of spins (⟨S²⟩ is 2.18, against 2.00 for a pure triplet), which makes CCSD(T) and B2GP-PLYP-D3(BJ) less sure.", "ωB97M-V": 3.12, "PBE0-D3(BJ)": 2.93, "r²SCAN-D4": 2.78, "B2GP-PLYP-D3(BJ)": 3.14, "CCSD(T)": 3.16}, {"member": "e⁻ + RhCp(N2) → Rh(N2)⁻ + Cp", "note": "The singlet of RhCp(N2) lies too close to its triplet to be sure of its spin.", "ωB97M-V": 2.52, "PBE0-D3(BJ)": 2.24, "r²SCAN-D4": 2.08, "B2GP-PLYP-D3(BJ)": 1.96, "CCSD(T)": 2.21}, {"member": "e⁻ + IrCp(N2) → Ir(N2)⁻ + Cp", "note": "ωB97M-V is 0.52 eV from CCSD(T) for this value, so the main value is unsure. The triplet of Ir(N2)⁻ lies too close to its singlet to be sure of its spin.", "ωB97M-V": 2.71, "PBE0-D3(BJ)": 2.39, "r²SCAN-D4": 2.23, "B2GP-PLYP-D3(BJ)": 2.17, "CCSD(T)": 2.19}, {"member": "e⁻ + CuCp(N2) → Cu(N2)⁻ + Cp", "note": "ωB97M-V is 0.43 eV from CCSD(T) for this value, so the main value is unsure.", "ωB97M-V": 2.18, "PBE0-D3(BJ)": 2.2, "r²SCAN-D4": 2.55, "B2GP-PLYP-D3(BJ)": 2.49, "CCSD(T)": 2.61}], "agreement": {"margin": 0.05, "all methods": {"on_each_member's_sign": {"agree": 4, "disagree": 0}, "on_each_pair's_order": {"agree": 3, "disagree": 2, "too_close_to_tell": 1}}, "PBE0-D3(BJ) against ωB97M-V": {"on_each_member's_sign": {"agree": 4, "disagree": 0}, "on_each_pair's_order": {"agree": 5, "disagree": 0, "too_close_to_tell": 1}, "mean_difference": -0.192, "mean_absolute_difference_as_percent_of_the_mean_size": 7.7, "mean_absolute_difference_in_changes_between_members_as_percent_of_their_mean_size": 36.9}, "r²SCAN-D4 against ωB97M-V": {"on_each_member's_sign": {"agree": 4, "disagree": 0}, "on_each_pair's_order": {"agree": 4, "disagree": 2}, "mean_difference": -0.223, "mean_absolute_difference_as_percent_of_the_mean_size": 15.5, "mean_absolute_difference_in_changes_between_members_as_percent_of_their_mean_size": 88.0}, "B2GP-PLYP-D3(BJ) against ωB97M-V": {"on_each_member's_sign": {"agree": 4, "disagree": 0}, "on_each_pair's_order": {"agree": 4, "disagree": 2}, "mean_difference": -0.193, "mean_absolute_difference_as_percent_of_the_mean_size": 13.6, "mean_absolute_difference_in_changes_between_members_as_percent_of_their_mean_size": 105.3}, "CCSD(T) against ωB97M-V": {"on_each_member's_sign": {"agree": 4, "disagree": 0}, "on_each_pair's_order": {"agree": 3, "disagree": 2, "too_close_to_tell": 1}, "mean_difference": -0.09, "mean_absolute_difference_as_percent_of_the_mean_size": 12.3, "mean_absolute_difference_in_changes_between_members_as_percent_of_their_mean_size": 106.3}}}]}